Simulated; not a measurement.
{"formula": "HfC", "space_group": "Fm-3m", "property": "the thermal expansion, the Grüneisen parameter, and the volume and bulk modulus when warm", "method": {"name": "quasi-harmonic phonons, starting from the crystal as relaxed in r²SCAN", "program": "The DFT code; the learned potential PET-OMAD; the learned potential PET-MAD; the learned potential PET-OMat", "settings": {"functional": "PBEsol", "axes": false}, "run_in": "PBEsol", "by_quantity": ["bulk modulus: PBEsol, Reuss's bound at 300 K, on the crystal relaxed again in that", "Grüneisen parameter, linear thermal expansion: PBEsol, quasi-harmonic to first order, at 300 K, on the crystal relaxed again in that", "heat capacity: PBEsol, quasi-harmonic to first order, at constant pressure, with the electrons' part, if any, at 300 K, on the crystal relaxed again in that", "mean linear thermal expansion: PBEsol, quasi-harmonic to first order, on the crystal relaxed again in that"], "in_general": "Phonons at a few wavevectors are calculated with the crystal pulled and pushed, after relaxing it in the chosen functional. Grüneisen's relation gives the expansion, at the volume of 0 K. Further anharmonicity and magnetic disorder are left out. For 50 simple crystals at 300 K, PBEsol and r²SCAN were typically 5–10% off measurement, and one time in ten a quarter off (Adachi, 2009; Corruccini and Gniewek, 1961; others). The DFT code gives the forces and stresses. Our own scripts take the compliance and the phonons by finite differences, and sum over the modes. Learned potentials, on structures that they relaxed, usually guide the choice of wavevectors and swelling.", "caveats": ["Learned potentials only chose its wavevectors and screened its stability.", "This first-order formula was chosen here over the full quasi-harmonic one because it matched measured expansions better, and this crystal may have been among those compared."]}, "values": {"mean_linear_thermal_expansion_at_300_K_by_PBEsol_in_10⁻⁶/K": 5.4, "mean_linear_thermal_expansion_from_300_to_1000_K_by_PBEsol_in_10⁻⁶/K": 6.5, "mean_Grüneisen_parameter_at_300_K_by_PBEsol": 1.56, "thermal_pressure_coefficient_at_300_K_by_PBEsol_in_MPa/K": 3.99, "Reuss_bulk_modulus_at_300_K_by_PBEsol_in_GPa": "241.9 (and 248.4 at 0 K without vibrations)", "heat_capacity_at_constant_pressure_at_300_K_by_PBEsol_in_J/(K·mol_of_atoms)": 19.1, "volume_at_300_K_with_vibrations_by_PBEsol_in_Å³_per_atom": "12.32 (and 12.22 without them)", "mean_linear_thermal_expansion_at_300_K_in_the_full_quasi-harmonic_approximation_by_PBEsol_in_10⁻⁶/K": 5.6, "share_of_the_positive_part_of_the_expansion_at_300_K_that_modes_with_a_negative_Grüneisen_parameter_cancel_by_PBEsol_in_%": 0}, "structure": {"cell": {"a": 4.641}, "sites": [["Hf", "4a", 0, 0, 0], ["C", "4b", 0.5, 0.5, 0.5]], "relaxed_in": "r²SCAN", "starting_structure": "a calculated one from the Materials Project"}, "notes_on_the_results": {"notes": ["Thermal expansion, quasi-harmonic to first order, in the DFT code with PBEsol, after relaxing the crystal again in that method, to 12.22 Å³ per atom. The phonons are frozen waves at 5 special wavevectors, in supercells of up to 8 atoms, with the crystal pulled and pushed by up to 0.8%. The wavevectors were chosen by the learned potentials PET-OMAD and PET-MAD, which give 5.6 and 6.9 × 10⁻⁶/K for the mean coefficient, on structures that the potentials relaxed and DFT didn't. In our tests such a set typically missed a denser one's mean coefficient by 1%, and one time in ten by 4%.", "At 300 K the mean linear coefficient is 5.4 × 10⁻⁶/K. The mean coefficient is 2.6 at 100 K, 4.4 at 200 K, 6.0 at 400 K, 6.4 at 500 K, 6.7 at 700 K, 6.9 at 1000 K and 7.0 at 1300 K, and averages 6.5 from 300 to 1000 K. The modes and the stiffness are kept as at 0 K, so a real crystal's coefficient usually rises further when hot.", "At 300 K the coefficient is the mean Grüneisen parameter, 1.56, times the heat capacity, 2.56 J/(K cm³), over three times the bulk modulus, 244.2 GPa by Reuss's bound, all at the volume that zero-point motion gives at 0 K. The first two multiply to the thermal pressure coefficient, by which the pressure rises at fixed volume: 3.99 MPa/K. The full quasi-harmonic approximation, which lets the crystal soften as it swells and here, as a simplification, takes each frequency as a straight line in the strain, gives 5.6 × 10⁻⁶/K, which is no surer.", "The lower half of the modes, at 160 cm⁻¹ on average and with 99% of their kinetic energy on Hf, have a Grüneisen parameter of 1.64, and add 3.6 × 10⁻⁶/K to the mean coefficient. For the upper half (569 cm⁻¹, 99% on C) those are 1.43 and 1.8. In our test, a finer set of wavevectors typically moved such a parameter by under 0.1, but by up to 0.4, and a frequency by up to 6%. No mode at these wavevectors has a negative Grüneisen parameter.", "Zero-point motion changes the static crystal's volume by +0.52%, and warming to 300 K by a further +0.29%, which makes 12.32 Å³ per atom. That takes the bulk modulus from the static crystal's 248.4 GPa to 241.9. The heat capacity at 300 K is 18.9 J/(K·mol of atoms) at constant volume, and 19.1 at constant pressure. Of each, 0.1 is the electrons'.", "The calculated modes' frequencies follow, in cm⁻¹ at the volume of 0 K, with each one's Grüneisen parameter under an even pressure in brackets. At q = (1/4, 1/4, 1/4), which stands for 12.5% of the zone: 2 × 103 (1.99), 165 (1.27), 2 × 501 (1.70), 609 (1.26). At q = (1/2, 0, 0), which stands for 12.5% of the zone: 2 × 113 (0.91), 163 (2.06), 2 × 476 (1.76), 620 (1.19). At q = (3/4, 1/4, 1/4), which stands for 37.5% of the zone: 146 (1.88), 163 (1.76), 207 (1.47), 529 (1.53), 575 (1.38), 629 (1.21). At q = (1/2, 1/2, 0), which stands for 25.0% of the zone: 134 (2.42), 150 (1.24), 208 (1.46), 538 (1.53), 564 (1.43), 661 (1.17). At W, which stands for 12.5% of the zone: 2 × 179 (1.58), 183 (1.58), 2 × 561 (1.38), 624 (1.26). Here q is in the reciprocal axes of the conventional cell.", "In DFT the crystal is stable at the wavevectors that were calculated, near the volume that zero-point motion gives it, and hasn't been tested elsewhere. The electrons are smeared by 0.25 eV, which can hide an instability that comes from states near the Fermi level. The crystal is stable throughout the zone in the learned potentials PET-OMAD, PET-MAD and PET-OMat, on structures that the potentials relaxed and DFT didn't. Left out are defects, melting and other changes of phase, and any anharmonicity beyond the modes' shift with strain."], "on_the_method": {"caveats": ["The wavevectors were chosen by the learned potentials PET-OMAD and PET-MAD, which give 5.6 and 6.9 × 10⁻⁶/K for the mean coefficient, on structures that the potentials relaxed and DFT didn't. In our tests such a set typically missed a denser one's mean coefficient by 1%, and one time in ten by 4%.", "For the upper half (569 cm⁻¹, 99% on C) those are 1.43 and 1.8. In our test, a finer set of wavevectors typically moved such a parameter by under 0.1, but by up to 0.4, and a frequency by up to 6%."]}}, "run_times": {"this_calculation": ["PBEsol single point, 19 runs: from 1 s (2 atoms, 7×7×7 k-mesh) to 38 s (8 atoms, 300 k-points) on 4 vCPUs, summing to 4.9 min.", "PBEsol relaxation, 2 runs (2 atoms): 5 s (15×15×15 k-mesh, 5 steps) and 7 s (20×20×20 k-mesh, 4 steps) on 4 vCPUs (AMD EPYC).", "The learned potential PET-OMAD, relaxation, and quasi-harmonic phonons in supercells (2-atom unit cell): 17 s on 4 vCPUs (Intel Xeon).", "The learned potential PET-MAD, relaxation, and quasi-harmonic phonons in supercells (2-atom unit cell): 28 s on 4 vCPUs (Intel Xeon).", "The learned potential PET-OMat, relaxation, and quasi-harmonic phonons in supercells (2-atom unit cell): 21 s on 4 vCPUs (Intel Xeon).", "Together these used 25 vCPU-minutes."]}}